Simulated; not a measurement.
{"formula": "PdCuZn", "space_group": "I4mm", "property": "electric field gradients and quadrupole couplings", "method": {"name": "r²SCAN", "program": "our DFT code", "known_error": "In our tests on 74 crystals, 83 quadrupole couplings of various elements lay typically 10% from the measured ones, and within 25% four times in five, though small ones can be far off."}, "notes": ["The gradients are for atoms at rest. Vzz is the tensor's principal value of largest size. A coupling is the size of eQVzz/h, for the isotope's tabulated quadrupole moment Q (Stone, IAEA, INDC(NDS)-0833, 2021).", "The gradient at Pd is what is left of large parts that cancel. In our repeats of gradients over 0.3 × 10²¹ V/m² that passed our other checks, our DFT code's and VASP's sizes differed by over a quarter at 3 of 36 sites of Pd and 12 of 55 of Pt."], "caution": "Some of these results are doubtful; see the notes after them.", "structure": {"cell": {"a": 2.946, "c": 9.105}, "sites": [["Pd", "2a", 0, 0, 0], ["Cu", "2a", 0, 0, 0.3242], ["Zn", "2a", 0, 0, 0.6712]], "relaxed_in": "r²SCAN", "starting_structure": "a calculated one from the Alexandria database"}, "values": {"sites": {"Pd": {"Vzz_1e21_V_per_m2": 1.32, "asymmetry": 0.0, "isotope": "105Pd", "quadrupole_coupling_size_MHz": 21.1, "highest_NQR_line_MHz": 6.34}, "Cu": {"Vzz_1e21_V_per_m2": -0.88, "asymmetry": 0.0, "Vzz_axis": "along c", "isotope": "63Cu", "quadrupole_coupling_size_MHz": 4.68, "highest_NQR_line_MHz": 2.34}, "Zn": {"Vzz_1e21_V_per_m2": -0.64, "asymmetry": 0.0, "isotope": "67Zn", "quadrupole_coupling_size_MHz": 1.87, "highest_NQR_line_MHz": 0.562}}}, "ground_state": {"method": "r²SCAN", "program": "our DFT code", "energy_above_hull_meV_per_atom": 102, "magnetic_order": "none"}, "notes_on_the_results": {"notes": ["By Löwdin's projections, Cu's d orbitals hold 9.82 electrons, and dxy + dx²−y² − (dxz + dyz)/2 − dz² is 0.00, with z along the axis of Vzz. These counts move charge from anions to cations, so they compare only between sites with like neighbours, and to about 0.03 electron. A positive imbalance makes Vzz more positive, but uneven p orbitals, which aren't counted, often outweigh it.", "At Pd and Zn, a coarser mesh of k-points may change the gradient by up to a quarter, or by 0.04 × 10²¹ V/m² where it is small."]}, "run_times": {"this_property": ["Our DFT code, r²SCAN single point with electric field gradients (3 atoms, 25,600 k-points): 24 s on 16 vCPUs (AMD EPYC).", "Our DFT code, r²SCAN single point with electric field gradients (3 atoms, 9,600 k-points): 37 s on 4 vCPUs (AMD EPYC).", "Our DFT code, r²SCAN single point (3 atoms, 6,561 k-points): 35 s on 4 vCPUs (AMD EPYC).", "Together these used 11 vCPU-minutes."]}}